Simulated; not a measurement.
{"material": "amorphous As₃₈Te₆₂", "family": "selector and phase-change alloys", "design": {"base": "Te", "second": "As", "second_percent": 38, "third": null, "third_percent": 0, "fourth": null, "fourth_percent": 0}, "nominal_atomic_percent": {"As": 38.0, "Te": 62.0}, "method": "One cell of this glass. A learned potential (a NEP) made a melt of about 100 atoms at 1400 K. The DFT code then cooled it on r²SCAN+rVV10's own forces, from 1200 to 300 K at 14 K/ps under 0.3 GPa, at Γ, with large-core PAW datasets, a cutoff of 300 eV, a smearing of 0.15 eV, steps of 12 fs and a loose convergence of the electrons. It then relaxed the atoms and the volume at 0 K, with its usual datasets. One cell's values scatter about the glass's. The load was chosen to bring six trial glasses near their measured densities when a learned potential cooled them. So fast a quench leaves more disorder than a real glass has, and the composition may really crystallise or unmix. The DFT code calculated the cells in r²SCAN+rVV10 at Γ, without spin. A cell counts as relaxed if no force is over 0.15 eV/Å. A learned potential proposes how the ions follow a strain or a field, and directions in which it slides are pinned. That can leave one cell's modulus a fifth too high. The moduli are Voigt's averages, an upper bound. Neighbours are counted within 0.4 Å of the sum of their covalent radii but not across four-membered rings, and their means are over the atoms. The mean bond length averages each kind of bond's median. The formation energy is from the elements' crystals, in the same build and at the same cutoff but on their own k-meshes, with no correction. The electrons' responses are plain r²SCAN's. ε∞ and the Born charges are by perturbation theory, on a shifted 2×2×2 mesh. The spectrum is the DFT code's, of independent electrons on a 2×2×2 mesh, with the empty bands raised by HSE06's shift. Tauc's line is fitted where α is 100,000 to 400,000 per cm. The index is at 1550 nm, from that spectrum alone. The index leaves out the defects' absorption, below the Tauc gap or under 0.25 eV in r²SCAN. From that cut up to the foot of the range of Tauc's fit, or to 0.2 eV above the cut if that is higher, ε₂ is capped by a curve of Tauc's form, (1 − cut/E)², which is scaled to meet the spectrum there, so that ε₂ falls to zero with no step. That shape is a choice. The cut, and the share of ε₂ that the cap keeps, are the whole glass's. A nearly gapless cell's index can be a fifth from the others'. In plain r²SCAN this cell's gap is 0.72 eV at Γ, but 0.58 eV on the spectrum's mesh, so a gap at Γ overstates its band gap.", "check_against_measurements": "None of these values has been checked against measurements.", "atoms_in_the_cell": {"As": 38, "Te": 62}, "density_g_per_cm3": 5.364, "youngs_modulus_gpa": null, "mean_coordination": 2.46, "mean_bond_length_angstrom": 2.667, "formation_energy_ev_per_atom": 0.115, "static_dielectric_constant": 25.038, "refractive_index": 4.178, "tauc_gap_ev": 0.799, "bulk_modulus_gpa": null, "shear_modulus_gpa": null, "electronic_dielectric_constant": 15.433, "hse06_gap_between_levels_at_gamma_ev": 1.038, "failures": [], "structure_relaxed_by_dft": {"cubic_cell_side_angstrom": 14.934, "positions_angstrom": {"As": [[12.411, 10.067, 5.479], [5.012, 3.725, 5.676], [4.616, 2.709, 2.262], [14.113, 9.607, 3.667], [11.266, 2.65, 11.024], [4.746, 9.023, 14.742], [7.585, 2.017, 0.508], [3.851, 12.972, 5.139], [5.912, 9.833, 11.91], [1.661, 7.097, 13.668], [1.522, 1.012, 10.963], [14.262, 12.469, 1.149], [11.226, 6.835, 11.006], [9.765, 14.621, 9.63], [8.838, 13.351, 13.525], [6.268, 4.071, 0.991], [12.221, 3.281, 4.245], [8.832, 10.933, 3.865], [13.852, 4.964, 12.381], [7.258, 5.037, 3.084], [2.97, 5.337, 7.587], [12.962, 12.677, 13.969], [10.766, 9.04, 8.176], [1.824, 3.838, 4.724], [2.82, 2.407, 0.5], [2.302, 8.476, 2.407], [1.59, 13.857, 13.876], [9.399, 8.335, 10.133], [3.932, 4.69, 3.62], [4.128, 6.823, 13.728], [3.124, 10.592, 4.711], [7.87, 12.326, 9.96], [5.812, 12.192, 6.473], [12.599, 10.765, 2.021], [10.56, 5.075, 4.68], [0.338, 0.469, 3.671], [3.292, 14.811, 12.263], [9.613, 4.952, 2.359]], "Te": [[9.801, 8.377, 4.365], [12.123, 7.062, 0.117], [7.379, 3.033, 4.732], [6.132, 10.287, 4.63], [7.126, 11.927, 0.028], [11.114, 0.978, 5.078], [4.941, 13.592, 2.786], [4.913, 7.911, 2.193], [3.934, 4.362, 9.882], [7.104, 5.088, 12.269], [10.773, 13.038, 0.413], [7.607, 8.29, 6.167], [9.757, 2.331, 1.95], [1.476, 4.607, 12.798], [12.542, 10.512, 9.485], [2.461, 1.506, 7.562], [1.047, 13.835, 9.377], [1.202, 6.379, 1.234], [4.445, 7.577, 7.104], [13.939, 6.465, 6.452], [7.743, 13.633, 3.195], [0.214, 11.92, 11.236], [11.066, 5.291, 8.752], [8.44, 6.389, 8.556], [12.753, 3.273, 14.081], [6.035, 2.716, 9.195], [1.942, 9.687, 10.955], [9.473, 11.153, 7.21], [6.354, 13.613, 11.634], [13.69, 0.467, 6.001], [0.911, 6.342, 8.856], [6.642, 10.029, 9.395], [9.798, 11.663, 11.739], [8.431, 2.771, 13.001], [13.308, 10.092, 13.649], [7.552, 14.073, 5.929], [10.521, 4.975, 14.07], [0.428, 2.916, 2.691], [2.869, 9.836, 7.271], [11.567, 0.067, 11.48], [4.522, 1.887, 13.432], [13.315, 14.766, 2.048], [13.583, 3.604, 10.09], [2.448, 10.179, 0.366], [10.634, 8.813, 13.472], [11.49, 12.115, 4.023], [13.758, 3.465, 6.422], [11.242, 13.21, 7.944], [14.331, 11.085, 7.055], [0.649, 11.69, 4.441], [4.579, 7.649, 11.228], [13.503, 8.03, 10.479], [12.623, 6.425, 3.705], [14.84, 0.754, 13.031], [4.441, 0.378, 9.184], [1.315, 6.43, 4.845], [2.419, 14.816, 1.224], [10.116, 2.172, 8.714], [8.013, 7.044, 14.023], [3.94, 11.573, 11.816], [3.963, 1.309, 5.275], [8.552, 9.982, 1.449]]}}, "notes_on_the_results": {"why_null": "Values of youngs_modulus_gpa, bulk_modulus_gpa and shear_modulus_gpa that aren't known to be sound are left out."}, "run_times": ["melt and quench on a learned NEP in LAMMPS, and an anneal on PET-MAD-S 1.6, of which only 4 hot melts are used here, 6 runs (100 atoms): 661 to 694 s each on 4 vCPUs (Intel Xeon).", "r²SCAN+rVV10 dynamics in the DFT code, for one of a quench's four stages, 16 runs (100 atoms): 159 to 242 s each on one H100.", "r²SCAN+rVV10 relaxation, 4 runs (100 atoms): 120 to 195 s each on 8 vCPUs (AMD EPYC).", "r²SCAN optical spectrum and HSE06 levels in the DFT code, 4 runs (100 atoms): 134 to 466 s each on 16 vCPUs (AMD EPYC, Intel Xeon).", "r²SCAN+rVV10 elastic constants in the DFT code, with the ions' moves proposed by the learned potential PET-MAD-S 1.6, 4 runs (100 atoms): 185 to 339 s each on 16 vCPUs (AMD EPYC, Intel Xeon).", "r²SCAN response to a field in the DFT code, 4 runs (100 atoms): 23 to 33 s each on one H100.", "r²SCAN+rVV10 force constants in the DFT code, along moves proposed by the learned potential PET-MAD-S 1.6, 4 runs (100 atoms): 100 to 180 s each on 16 vCPUs (AMD EPYC)."]}